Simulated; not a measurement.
{"formula": "KVBrCl4", "space_group": "C2/m", "property": "magnetic ordering temperature, exchange couplings and magnons", "method": {"name": "r²SCAN+U+rVV10 (U = 1 eV on V) fit to collinear orders' energies, with a classical Monte Carlo", "program": "The DFT code and UppASD 6.0.2", "known_error": "On oxides and fluorides with a U it was mostly too low, and came within a quarter of the measured ordering temperature for 7 of 9 in our first test but only 1 of 11 in a second, where it gave 0.1 to 2 times the measured one, and it was far too high for a ferromagnetic iodide."}, "notes": ["These values belong to the calculated collinear order, which may well not be the real one, and another order would have others.", "The couplings are from the energies of collinear orders, with the relaxed crystal held. 16 runs were made, in cells of up to 28 atoms. The k-meshes have 12 to 30 points.", "The model leaves out anisotropy, which can hold a collinear order against a small gain.", "The Curie–Weiss temperature is much rougher than an ordering temperature, and can have the wrong sign where couplings compete.", "A coupling's neighbours are the number of such pairs that an atom of its first site has, on average.", "With the same couplings, quantum spins S would have mean-field and Curie–Weiss temperatures (S + 1)/S times as large as these classical ones.", "With a U the couplings and magnons may still be too strong. Classical spins order too low, which can hide that in the temperature.", "The remaining notes are on the crystal's structure and ground state.", "In our tests on five chlorides and bromides, the gap in r²SCAN with a U was up to 1.5 eV too narrow.", "r²SCAN+U+rVV10 can choose the wrong magnetic order, or give one to a crystal that really has none.", "A U can give moments to a compound with one d electron that really has none, as it does the metal SrVO₃, and VO₂, whose ions really pair."], "caution": "Some of these results are doubtful; see the notes after them.", "structure": {"cell": {"a": 12.837, "b": 7.088, "c": 9.495, "beta": 115.11}, "sites": [["K", "4i", 0.1363, 0, 0.3103], ["V", "4i", 0.2242, 0, 0.8073], ["Br", "4i", 0.3491, 0, 0.6602], ["Cl", "4i", 0.1133, 0, 0.9474], ["Cl", "4i", 0.3775, 0, 0.0186], ["Cl", "8j", 0.1345, 0.252, 0.6762]], "relaxed_in": "r²SCAN+U+rVV10 (U = 1 eV on V)", "starting_structure": "a calculated one from the Alexandria database"}, "values": {"curie_temperature_K": null, "mean_field_temperature_K": null, "curie_weiss_temperature_K": 2.8, "model_keeps_the_order": false, "magnon_bandwidth_meV": null, "mean_spins_with_what_they_induce_μB": {"V": 1.0}, "chief_couplings": [{"pair": "V–V", "distance_Å": 4.93, "neighbours": 2, "J_meV": 0.43}, {"pair": "V–V", "distance_Å": 6.22, "neighbours": 1, "J_meV": -0.04}, {"pair": "V–V", "distance_Å": 6.45, "neighbours": 1, "J_meV": -0.16}, {"pair": "V–V", "distance_Å": 7.09, "neighbours": 2, "J_meV": 0.1}, {"pair": "V–V", "distance_Å": 7.09, "neighbours": 2, "J_meV": -0.07}, {"pair": "V–V", "distance_Å": 7.33, "neighbours": 4, "J_meV": 0.02}, {"pair": "V–V", "distance_Å": 8.02, "neighbours": 1, "J_meV": -0.06}]}, "ground_state": {"method": "r²SCAN+U+rVV10", "program": "dft", "energy_above_hull_meV_per_atom": 85, "magnetic_order": "ferromagnetic", "kind_of_order_is_decided_in_this_method": false}, "notes_on_the_results": {"notes": ["Some of its fitted couplings may be false, so none of these values can be relied on.", "They are fitted to E = −Σ J e·e over pairs of unit vectors, so a positive J favours parallel spins. There are 7 couplings, out to 8.0 Å, which take in those of longer bonds. The fit misses the energies by 0.00 meV per spin, where those energies span 1.3 meV per spin. One of the orders lies 0.18 meV per spin below the calculated order.", "All of one atom's couplings add up to: V +0.73 meV.", "Cooled in UppASD, the model ends in another collinear order, 0.18 meV per spin below this order. That gain is 33.1% of the cooled state's energy. In that state the V–V pairs at 6.45 Å that are parallel in this order have a mean cosine of −1.00, and the V–V pairs at 7.33 Å that are parallel in this order have a mean cosine of −1.00.", "In a classical Monte Carlo (UppASD) the cooled state orders at 2.4 K, against 4.2 K in mean field. Since that state isn't the collinear order that was calculated, neither of its temperatures is given as a value.", "The fit has strong couplings of opposite signs at about 7.1 Å. They may stand in for a longer bond that it lacks, in which case its ordering temperature and magnons may be far off.", "The remaining notes are on the crystal's structure and ground state.", "The crystal's relaxation moved far from the starting structure.", "The magnetic order is undecided, since the lowest states are too close to rank with confidence.", "The gap depends on the order: in r²SCAN+U+rVV10 and on the same k-points, another state, with opposed spins and no net moment, has a gap that is 0.08 eV wider."]}, "run_times": {"this_property": ["r²SCAN+U+rVV10 single point, 2 runs (14 atoms, 30 k-points, spin-polarised): 25 to 35 s each on 4 vCPUs (Intel Xeon).", "r²SCAN+U+rVV10 single point, 14 runs (28 atoms, spin-polarised): from 8 s (15 k-points) to 54 s (18 k-points) on 16 vCPUs, summing to 4.5 min.", "UppASD, classical Heisenberg Monte Carlo temperature scan with the model's ground state (2 spins and 13 couplings per cell, supercells of some thousands of spins): 24 s on 16 vCPUs (AMD EPYC).", "Together these used 83 vCPU-minutes."]}}